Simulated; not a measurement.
{"formula": "Cd3BeTe4", "space_group": "P-43m", "property": "Seebeck coefficient against doping and temperature", "of": {"carriers": "holes"}, "method": {"name": "Boltzmann equation at a constant relaxation time, on r²SCAN's bands with spin–orbit coupling and without rVV10", "program": "The DFT code and BoltzTraP2 26.3.1", "known_error": "In our only tests with gaps over 1 eV in r²SCAN, on three oxides and TiCoSb, whose gaps reach 2.2 eV, it fell short of all 14 measured coefficients, typically by a third."}, "notes": ["BoltzTraP2 interpolated the bands from 66 k-points that symmetry leaves distinct, and misses further points near the edges by about 1 meV.", "Each mass is that of one parabolic band with as many holes and the same conductivity or Seebeck coefficient.", "While one sign of carrier conducts, the coefficient depends on how the relaxation time changes with energy, and not on its length. The second set of values has scattering in proportion to the density of states, which in doped crystals missed measurements by more, nearly always falling short, and sometimes had the wrong sign.", "The highest power factor is sought among the dopings of 10¹⁷ to 10²¹ per cm³ that give the coefficient the carriers' own sign, and leave the Fermi level within 0.5 eV of the gap.", "Doping only moves the Fermi level in the static crystal's bands, which is crude at 10²¹ per cm³. Phonon drag and polarons are left out, and whether the crystal can be so doped or so heated isn't calculated.", "The remaining notes are on the crystal's structure and ground state.", "The gap in r²SCAN+rVV10 is typically 20 to 30% too narrow, by our tests.", "With spin–orbit coupling a gap in r²SCAN+rVV10 is usually too narrow, so it needn't be nearer the real one than the gap without."], "caution": "Some of these results are doubtful; see the notes after them.", "structure": {"cell": {"a": 6.294}, "sites": [["Cd", "3c", 0, 0.5, 0.5], ["Be", "1a", 0, 0, 0], ["Te", "4e", 0.2278, 0.2278, 0.2278]], "relaxed_in": "r²SCAN+rVV10", "starting_structure": "a calculated one, made by putting other elements into a structure from the Materials Project or the Crystallography Open Database and relaxing it with the learned potential PET-OMat"}, "values": {"net_doping_per_cm3": [1e+18, 1e+19, 1e+20, 1e+21], "seebeck_coefficient_microvolt_per_K": {"300 K": [515, 319, 138, 38], "600 K": [604, 407, 216, 75], "900 K": [660, 462, 268, 108]}, "seebeck_coefficient_with_scattering_by_density_of_states_microvolt_per_K": {"300 K": [469, 275, 103, 14], "600 K": [555, 357, 169, 29], "900 K": [602, 405, 211, 48]}, "conductivity_over_relaxation_time_1e18_per_ohm_m_s": {"300 K": [0.037, 0.37, 3.7, 33], "600 K": [0.037, 0.36, 3.6, 32], "900 K": [0.035, 0.35, 3.4, 30]}, "undoped_seebeck_coefficient_microvolt_per_K": {"900 K": -550}, "undoped_seebeck_coefficient_with_scattering_by_density_of_states_microvolt_per_K": {"900 K": -822}, "undoped_conductivity_over_relaxation_time_1e18_per_ohm_m_s": {"900 K": 0.00049}, "undoped_carriers_of_each_sign_per_cm3": {"900 K": 2400000000000000.0}, "fermi_level_below_the_valence_band_top_eV": {"300 K": [-0.09, -0.03, 0.06, 0.29], "600 K": [-0.23, -0.11, 0.02, 0.27], "900 K": [-0.4, -0.22, -0.03, 0.25]}, "conductivity_mass_in_electron_masses": {"300 K": [0.75, 0.75, 0.76, 0.85], "600 K": [0.77, 0.77, 0.78, 0.88], "900 K": [0.81, 0.81, 0.82, 0.93]}, "seebeck_mass_in_electron_masses": {"300 K": [1.2, 1.2, 1.2, 1.3], "600 K": [1.2, 1.2, 1.2, 1.3], "900 K": [1.2, 1.2, 1.2, 1.3]}, "highest_power_factor_over_relaxation_time_1e10_W_per_m_K2_s": {"300 K": 7.1, "600 K": 20, "900 K": 36}, "doping_at_that_power_factor_per_cm3": {"300 K": 1e+20, "600 K": 3e+20, "900 K": 7e+20}, "seebeck_coefficient_at_that_power_factor_microvolt_per_K": {"300 K": 136, "600 K": 131, "900 K": 131}, "gap_of_these_bands_eV": 1.49}, "ground_state": {"method": "r²SCAN+rVV10", "program": "dft", "energy_above_hull_meV_per_atom": 30, "magnetic_order": "none"}, "notes_on_the_results": {"notes": ["The bands have a gap of 1.49 eV, against a gap of 1.75 eV without spin–orbit coupling.", "Within 0.3 eV of their top, the valence bands have maxima at Γ (one valley, shared by 2 bands).", "The undoped values hang on the gap, and the coefficient above all on the assumption that electrons and holes have the same relaxation time. At 900 K they hold only for a perfect crystal, since a real one's defects can outnumber so few carriers. At 900 K the coefficient can be tens of μV/K off, since the sums count no state over 18 kT from the Fermi level. At 300 and 600 K the gap is too wide for the sums to give them."]}, "run_times": {"this_property": ["r²SCAN single point, 2 runs (8 atoms): 6 s (54 k-points) and 12 s (256 k-points) on 4 vCPUs (AMD EPYC).", "r²SCAN single point with band energies, 2 runs (8 atoms, 54 k-points): 6 s (bands at 8 k-points) and 7 s (bands at 19 k-points) on 4 vCPUs (AMD EPYC).", "r²SCAN+SOC single point with band energies, 4 runs (8 atoms, 54 k-points): from 25 s (bands at 19 k-points) to 98 s (bands at 57 k-points) on 4 vCPUs, summing to 3.5 min.", "BoltzTraP2, band interpolation and Boltzmann transport (8 atoms, 22 bands, 66 irreducible k-points): 12 s on 4 vCPUs (AMD EPYC).", "BoltzTraP2, band interpolation and search for valleys (8 atoms, 22 bands, 66 irreducible k-points): 5 s on 4 vCPUs (Intel Xeon).", "Together these used 17 vCPU-minutes."]}}